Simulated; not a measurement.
{"formula": "Rb3Ag2HP4O14", "space_group": "P-1", "property": "electric field gradients and quadrupole couplings", "method": {"name": "r²SCAN", "program": "dft", "known_error": "In our tests on 74 crystals, none a known magnet or with a U, 83 quadrupole couplings lay typically 10% from the measured ones, but small ones can be far off, and in four salts with nearly degenerate d orbitals Fe's Mössbauer splittings were mostly 1.6 to 3 times too large."}, "notes": ["The gradients are for atoms at rest. Vzz is the tensor's principal value of largest size. A coupling is the size of eQVzz/h, for the isotope's tabulated quadrupole moment Q (Stone, IAEA, INDC(NDS)-0833, 2021). A site's number counts its element's sites in the structure's order.", "The gradients are those of the magnetic state, whose order, uneven filling of the orbitals or slight distortion can give a site a gradient or an asymmetry that the structure's symmetry forbids. Where it makes a site's atoms differ, the largest is given. An NQR line leaves out the hyperfine field of that order, which would split it.", "Our tests had no ²H. Where water or a CH₃, NH₃ or NH₄ group turns, a measured coupling is an average, and can be far smaller.", "The remaining notes are on the crystal's structure and ground state.", "r²SCAN can choose the wrong magnetic order, or give one to a crystal that really has none."], "caution": "The crystal's structure or ground state is in some doubt; see the notes after the results.", "values": {"sites": {"Rb1": {"Vzz_1e21_V_per_m2": -5.92, "asymmetry": 0.37, "Vzz_axis": "at 27° to its shortest bond (to O)", "isotope": "87Rb", "quadrupole_coupling_size_MHz": 19.1, "highest_NQR_line_MHz": 9.77}, "Rb2": {"Vzz_1e21_V_per_m2": 4.25, "asymmetry": 0.51, "Vzz_axis": "at 71° to its shortest bond (to O)", "isotope": "87Rb", "quadrupole_coupling_size_MHz": 13.7, "highest_NQR_line_MHz": 7.15}, "Ag": {"Vzz_1e21_V_per_m2": -5.58, "asymmetry": 0.61}, "H": {"Vzz_1e21_V_per_m2": 0.48, "asymmetry": 0.36, "isotope": "2H", "quadrupole_coupling_size_MHz": 0.033, "highest_NQR_line_MHz": 0.028}, "P1": {"Vzz_1e21_V_per_m2": 6.19, "asymmetry": 0.51}, "P2": {"Vzz_1e21_V_per_m2": 5.45, "asymmetry": 0.22}, "O1": {"Vzz_1e21_V_per_m2": 9.13, "asymmetry": 0.73, "isotope": "17O", "quadrupole_coupling_size_MHz": 5.65, "highest_NQR_line_MHz": 1.56}, "O2": {"Vzz_1e21_V_per_m2": 9.79, "asymmetry": 0.65, "isotope": "17O", "quadrupole_coupling_size_MHz": 6.06, "highest_NQR_line_MHz": 1.7}, "O3": {"Vzz_1e21_V_per_m2": 9.64, "asymmetry": 0.65, "isotope": "17O", "quadrupole_coupling_size_MHz": 5.97, "highest_NQR_line_MHz": 1.67}, "O4": {"Vzz_1e21_V_per_m2": 9.6, "asymmetry": 0.68, "isotope": "17O", "quadrupole_coupling_size_MHz": 5.94, "highest_NQR_line_MHz": 1.66}, "O5": {"Vzz_1e21_V_per_m2": 8.29, "asymmetry": 0.22, "isotope": "17O", "quadrupole_coupling_size_MHz": 5.13, "highest_NQR_line_MHz": 1.53}, "O6": {"Vzz_1e21_V_per_m2": 12.3, "asymmetry": 0.57, "isotope": "17O", "quadrupole_coupling_size_MHz": 7.6, "highest_NQR_line_MHz": 2.16}, "O7": {"Vzz_1e21_V_per_m2": 9.47, "asymmetry": 0.37, "isotope": "17O", "quadrupole_coupling_size_MHz": 5.86, "highest_NQR_line_MHz": 1.72}}}, "structure": {"cell": {"a": 5.581, "b": 5.837, "c": 13.092, "alpha": 90.86, "beta": 100.39, "gamma": 117.05}, "sites": [["Rb", "1a", 0, 0, 0], ["Rb", "2i", 0.2071, 0.8572, 0.5674], ["Ag", "2i", 0.0113, 0.7352, 0.2742], ["H", "1e", 0.5, 0.5, 0], ["P", "2i", 0.4122, 0.4633, 0.3419], ["P", "2i", 0.437, 0.6882, 0.1474], ["O", "2i", 0.2538, 0.1383, 0.817], ["O", "2i", 0.2724, 0.3863, 0.6215], ["O", "2i", 0.2794, 0.6236, 0.3765], ["O", "2i", 0.2753, 0.8297, 0.1656], ["O", "2i", 0.2912, 0.1928, 0.3715], ["O", "2i", 0.3506, 0.4424, 0.2144], ["O", "2i", 0.3557, 0.5699, 0.0338]], "relaxed_in": "r²SCAN", "starting_structure": "a calculated one from the Open Quantum Materials Database"}, "ground_state": {"method": "r²SCAN", "program": "dft", "energy_above_hull_meV_per_atom": 2, "magnetic_order": "antiferromagnetic"}, "notes_on_the_results": {"notes": ["The remaining notes are on the crystal's structure and ground state.", "Without a U, the gap in r²SCAN of a compound with moments on an open d shell can be several times too narrow."]}, "run_times": {"this_property": ["r²SCAN single point with electric field gradients (48 atoms, 64 k-points, spin-polarised): 3.7 min on 16 vCPUs (Intel Xeon)."]}}